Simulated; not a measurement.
{"formula": "Sr5MnS6", "space_group": "C2/m", "property": "magnetic ordering temperature, exchange couplings and magnons", "method": {"name": "r²SCAN+rVV10 fit to collinear orders' energies, with a classical Monte Carlo", "program": "The DFT code and UppASD 6.0.2", "known_error": "On insulators in our tests, it came within a quarter of the measured ordering temperature for 8 of 17, and was mostly too high."}, "notes": ["The couplings are from the energies of collinear orders, with the relaxed crystal held. 10 runs were made, in cells of up to 24 atoms. The k-meshes have 16 to 24 points.", "They are fitted to E = −Σ J e·e over pairs of unit vectors, so a positive J favours parallel spins. There are 5 couplings, out to 9.3 Å, which take in those of longer bonds. They have as many terms as there are energies, so nothing tests the fit.", "The Curie–Weiss temperature is much rougher than an ordering temperature, and can have the wrong sign where couplings compete.", "A coupling's neighbours are the number of such pairs that an atom of its first site has, on average.", "With the same couplings, quantum spins S would have mean-field and Curie–Weiss temperatures (S + 1)/S times as large as these classical ones.", "For Cr, Mn, Fe and Ni, r²SCAN's couplings are about 1.2 to 2.2 times too strong (judging by Alaei et al., arXiv:2504.15764). Classical spins order too low, which partly hides that in the temperature.", "The remaining notes are on the crystal's structure and ground state.", "Without a U, the gap in r²SCAN+rVV10 of a compound with moments on an open d shell can be several times too narrow.", "r²SCAN+rVV10 can choose the wrong magnetic order, or give one to a crystal that really has none."], "caution": "Some of these results are doubtful; see the notes after them.", "structure": {"cell": {"a": 7.214, "b": 12.503, "c": 7.204, "beta": 109.49}, "sites": [["Sr", "2a", 0, 0, 0], ["Sr", "4g", 0, 0.3324, 0], ["Sr", "4h", 0, 0.1664, 0.5], ["Mn", "2d", 0, 0.5, 0.5], ["S", "4i", 0.2661, 0, 0.7366], ["S", "8j", 0.2378, 0.3421, 0.7396]], "relaxed_in": "r²SCAN+rVV10", "starting_structure": "a calculated one from the Alexandria database"}, "values": {"neel_temperature_K": 2.1, "mean_field_temperature_K": 3.0, "curie_weiss_temperature_K": -3.5, "model_keeps_the_order": true, "magnon_bandwidth_meV": 0.33, "mean_spins_with_what_they_induce_μB": {"Mn": 5.0}, "chief_couplings": [{"pair": "Mn–Mn", "distance_Å": 7.21, "neighbours": 2, "spins": "opposed", "J_meV": -0.02}, {"pair": "Mn–Mn", "distance_Å": 7.21, "neighbours": 6, "spins": "parallel", "J_meV": -0.01}, {"pair": "Mn–Mn", "distance_Å": 8.32, "neighbours": 2, "spins": "opposed", "J_meV": -0.16}, {"pair": "Mn–Mn", "distance_Å": 9.31, "neighbours": 4, "spins": "opposed", "J_meV": -0.12}]}, "ground_state": {"method": "r²SCAN+rVV10", "program": "dft", "energy_above_hull_meV_per_atom": 72, "magnetic_order": "antiferromagnetic"}, "notes_on_the_results": {"notes": ["All of one atom's couplings add up to: Mn +0.76 meV. In such a sum each counts as positive where it favours this order. In the model, parallel spins lie 0.83 meV per spin above this order, with the structure held.", "In the model this order is stable against every small turn, so no spiral, canting or other order lies lower.", "The order's stiffness depends on distant couplings, which stand in for all longer ones, so the Monte Carlo's figure is rough.", "The magnons are from linear spin-wave theory without anisotropy, and long waves travel at 0.37 km/s in the fastest direction and 0.06 in the slowest. But the long waves depend too much on distant couplings for that to be given as a value.", "The remaining notes are on the crystal's structure and ground state.", "The spins lie 7.2 Å or more apart and hardly couple, so they would be paramagnetic at all but the lowest temperatures."]}, "run_times": {"this_property": ["r²SCAN+rVV10 single point, 10 runs (24 atoms, spin-polarised): from 7 s (16 k-points) to 17 s (24 k-points) on 16 vCPUs (AMD EPYC), summing to 1.9 min.", "UppASD, classical Heisenberg Monte Carlo temperature scan with the model's ground state and spin waves (2 spins and 14 couplings per cell, supercells of some thousands of spins): 30 s on 16 vCPUs (AMD EPYC).", "Together these used 38 vCPU-minutes."]}}